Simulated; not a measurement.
{"formula": "SrCa7Mn6Ti2O24", "space_group": "Amm2", "property": "Bader charges", "method": {"name": "r²SCAN+U (U = 1.7 eV on Mn and 1.4 eV on Ti), with Bader's analysis of the density", "program": "our DFT code", "known_error": "In our tests on over 100 crystals, our DFT code's and VASP's mean charges of an element differed by 0.01 e in the median, and by about 0.3 e at most, in perchlorates, where our DFT code's match a calculation with all the electrons."}, "notes": ["Sites are numbered by element in the order of the structure's list, and are given only where an element's atoms differ by 0.05 e or more.", "A Bader charge is not an oxidation state: in a salt it's usually smaller, and in an alloy it also counts how the atoms share the space.", "Our own script averages the atoms' charges, and gives any maximum of the density on a bond between two like atoms of a non-metal or metalloid to those atoms.", "The remaining notes are on the crystal's structure and ground state.", "In our tests on oxides, the gap in r²SCAN with a U missed measured ones by 0.5 eV on average, and was about as often too wide as too narrow.", "r²SCAN+U can choose the wrong magnetic order, or give one to a crystal that really has none."], "caution": "The crystal's structure or ground state is in some doubt; see the notes after the results.", "values": {"mean_charges_e": {"Sr": 1.6, "Ca": 1.61, "Mn": 2.02, "Ti": 2.37, "O": -1.24}, "charges_of_unlike_sites_e": {"O1": -1.22, "O2": -1.31, "O3": -1.21, "O4": -1.3, "O5": -1.21, "O6": -1.2, "O7": -1.21, "O8": -1.26, "O9": -1.27, "O10": -1.23}, "mean_basin_volumes_Å3": {"Sr": 14.3, "Ca": 11.2, "Mn": 6.5, "Ti": 6.5, "O": 11.7}}, "structure": {"cell": {"a": 7.475, "b": 10.617, "c": 10.713}, "sites": [["Sr", "2a", 0, 0, 0.0004], ["Ca", "2a", 0, 0, 0.4903], ["Ca", "2b", 0.5, 0, 0.0041], ["Ca", "2b", 0.5, 0, 0.4977], ["Ca", "4d", 0, 0.2449, 0.2527], ["Ca", "4e", 0.5, 0.2474, 0.243], ["Mn", "4c", 0.2514, 0, 0.2491], ["Mn", "8f", 0.2514, 0.249, 0.4971], ["Ti", "4c", 0.2509, 0, 0.7465], ["O", "2a", 0, 0, 0.224], ["O", "2a", 0, 0, 0.7085], ["O", "2b", 0.5, 0, 0.282], ["O", "2b", 0.5, 0, 0.7866], ["O", "4d", 0, 0.2424, 0.5358], ["O", "4e", 0.5, 0.2574, 0.4588], ["O", "8f", 0.2148, 0.124, 0.3735], ["O", "8f", 0.296, 0.1269, 0.6188], ["O", "8f", 0.2112, 0.1305, 0.871], ["O", "8f", 0.2859, 0.1244, 0.123]], "relaxed_in": "r²SCAN+U (U = 1.7 eV on Mn and 1.4 eV on Ti)", "starting_structure": "a calculated one from the Materials Project"}, "ground_state": {"method": "r²SCAN+U", "program": "our DFT code", "energy_above_hull_meV_per_atom": 23, "magnetic_order": "antiferromagnetic"}, "notes_on_the_results": {"notes": ["The remaining notes are on the crystal's structure and ground state.", "The crystal's relaxation moved far from the starting structure."]}, "run_times": {"this_property": ["Our DFT code, r²SCAN+U single point with Bader charges (40 atoms, 96 k-points, spin-polarised): 3.9 min on 16 vCPUs (Intel Xeon)."]}}